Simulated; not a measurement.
{"formula": "Li2VO2F", "space_group": "C2/m", "property": "refractive index and optical absorption", "method": {"name": "r²SCAN+U by independent particles, moved to HSE06's gap, without excitons, local fields, phonons or spin–orbit coupling", "program": "dft", "known_error": "We have no test on magnets, and in our tests on 54 other crystals with direct gaps over 1.2 eV, it missed the refractive index measured below the gap by 3% on average."}, "notes": ["The onsets share the error of HSE06's gap. In our tests on seven magnetic oxides of Ti or V, HSE06's gap was 0.9 to 2.2 eV wider than the measured one.", "The remaining notes are on the crystal's structure and ground state.", "In our tests on oxides, the gap in r²SCAN with a U missed measured ones by 0.5 eV on average, and was about as often too wide as too narrow.", "r²SCAN+U can choose the wrong magnetic order, or give one to a crystal that really has none.", "With a U, an order of the d orbitals can distort a crystal far more than it really does."], "caution": "Some of these results are doubtful; see the notes after them.", "values": {"refractive_index_at_long_wavelengths": 1.93, "electronic_permittivity": 3.72, "refractive_index_at_589_nm": 2.03, "refractive_index_at_589_nm_by_polarisation": {"at 7° from c": 1.78, "nearly perpendicular to the bc plane": 1.96, "along b": 2.31}, "birefringence_at_long_wavelengths": 0.35, "birefringence_at_589_nm": 0.533, "abbe_number": null, "onset_of_direct_absorption_at_1_per_μm_eV": 3.03, "onset_above_band_gap_eV": 0.49, "onset_of_direct_absorption_at_10_per_μm_eV": 3.03, "direct_absorption_at_589_nm_per_μm": 0, "efficiency_of_an_ideal_solar_cell_0.5_μm_thick_by_direct_absorption_percent": 3.3}, "structure": {"cell": {"a": 5.044, "b": 2.892, "c": 7.137, "beta": 90.6}, "sites": [["Li", "4i", 0.3323, 0, 0.3408], ["V", "2a", 0, 0, 0], ["O", "4i", 0.3382, 0, 0.8419], ["F", "2c", 0, 0, 0.5]], "relaxed_in": "r²SCAN+U (U = 1 eV on V)", "starting_structure": "a calculated one from the Materials Project"}, "ground_state": {"method": "r²SCAN+U", "program": "dft", "energy_above_hull_meV_per_atom": 4, "magnetic_order": "antiferromagnetic", "kind_of_order_is_decided_in_this_method": false}, "notes_on_the_results": {"notes": ["Every transition is moved up by 1.57 eV, which makes the least direct gap 3.03 eV, as in HSE06. The band gap in HSE06 is 2.54 eV, and without phonons nothing is absorbed between the two.", "The transition across r²SCAN+U's least direct gap is weak: its Kane energy 2|p|²/m is 0.20 eV, as a mean over polarisations. No transition at that point up to 3.0 eV higher has a mean Kane energy of 1 eV. But absorption is strong just above that gap, so the transition across the least direct gap doesn't describe the edge.", "Some polarisation reaches 1 per μm at 3.03 eV, and at 5.25 eV all of them do, a spread of 2.22 eV. The first polarisation lies along b and the last at 11° from c, 90° apart. In between, the strongest absorption falls back to 0.16 per μm, at 3.92 eV.", "Up to 10 eV, the mean ε₂, smoothed by 0.1 eV, has 6 peaks, of which the lowest in energy and the most prominent are 4.3 at 3.1 eV, 1.1 at 4.5 eV, 1.7 at 5.7 eV and 5.5 at 9.3 eV.", "The mean index rises by 0.1318 from 656 to 486 nm, for an Abbe number of 7.8, which doesn't count, since with phonons the crystal would absorb some of that light across its indirect gap.", "Sunlight (AM1.5G) offers 5.7 mA/cm² above the band gap of 2.54 eV, of which a film 500 nm thick on a mirror, with no reflection at its front, absorbs 1.7 by direct transitions. With only the radiative loss of a perfect absorber with that gap, a film's efficiency would be 3.3%. With so indirect a gap a real film also absorbs with a phonon's help, as silicon does, and could be far more efficient. That is as uncertain as the absorption near the edge.", "The shift exceeds the gap that it corrects, so the strength of the absorption near the edge is uncertain. Where that absorption is strong, the index is uncertain too, even at long wavelengths. In a magnet one shift for all transitions is crude, and those within an ion's own shell, which colour many such crystals, are missing.", "The remaining notes are on the crystal's structure and ground state.", "The crystal's structure is within 0.1 Å of space group P-3m1.", "The crystal's relaxation began in space group P-3m1 with 6 atoms in the primitive cell, and didn't keep that symmetry.", "The magnetic order is undecided, since the states that were compared may fill their orbitals differently."]}, "run_times": {"this_property": ["HSE06 single point with band energies (12 atoms, 72 k-points, bands at 5 k-points, spin-polarised): 29 s on 16 vCPUs (Intel Xeon).", "r²SCAN+U single point with independent-particle optics (12 atoms, 360 k-points, 180-point k-mesh for the optics, 76 bands, k·p interpolation between the k-points, spin-polarised): 32 s on 16 vCPUs (Intel Xeon).", "r²SCAN+U single point with independent-particle optics (12 atoms, 360 k-points, 1 k-point for the optics, 25 empty bands, spin-polarised): 18 s on 16 vCPUs (Intel Xeon).", "Together these used 21 vCPU-minutes."]}}